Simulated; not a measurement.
{"formula": "In5SnSb3Te", "space_group": "P1", "property": "effective masses", "method": {"name": "HSE06 with spin–orbit coupling for the electrons and without phonons, as the bare bands' conductivity masses, averaged over each edge's carriers at 300 K", "program": "dft"}, "notes": ["The remaining notes are on the crystal's structure and ground state.", "Without spin–orbit coupling, a narrow gap in r²SCAN+rVV10 of a compound of Sb, Te, Hg or Tl can be too wide as well as too narrow."], "caution": "Some of these results are doubtful; see the notes after them.", "values": {"electron_mass_mₑ": 0.018, "electron_mass_in_the_lightest_direction_mₑ": 0.016, "electron_mass_in_the_heaviest_direction_mₑ": 0.02, "electron_density_of_states_mass_mₑ": 0.014, "effective_density_of_conduction_states_at_300_K_per_cm3": 3.9e+16, "hole_mass_mₑ": null}, "structure": {"cell": {"a": 6.549, "b": 8.034, "c": 8.017, "alpha": 80.25, "beta": 65.87, "gamma": 65.92}, "sites": [["In", "1a", 0, 0, 0], ["In", "1a", 0.1793, 0.4049, 0.201], ["In", "1a", 0.3926, 0.8074, 0.385], ["In", "1a", 0.602, 0.1951, 0.5753], ["In", "1a", 0.7985, 0.6151, 0.7836], ["Sn", "1a", 0.0499, 0.1037, 0.2897], ["Sb", "1a", 0.2497, 0.5044, 0.49], ["Sb", "1a", 0.4368, 0.9036, 0.6896], ["Sb", "1a", 0.8452, 0.704, 0.0877], ["Te", "1a", 0.642, 0.3071, 0.8876]], "relaxed_in": "r²SCAN+rVV10", "starting_structure": "a calculated one from the Materials Project"}, "ground_state": {"method": "r²SCAN+rVV10", "program": "dft", "energy_above_hull_meV_per_atom": 10, "magnetic_order": "none"}, "notes_on_the_results": {"notes": ["Electrons at 300 K, from the DFT code's levels in HSE06, with spin–orbit coupling. The sums are on a k-mesh of 1,365,984 points, calculated only where there are carriers. HSE06's levels were found at 600 distinct points, and give a gap of 0.10 eV. The electrons lie in one valley at Γ.", "Over all their valleys, the conductivity mass is 0.016 mₑ at 23° from [1−10], 0.018 at 16° from [11−1] and 0.020 at 17° from c, with a harmonic mean of 0.018. The density-of-states mass is 0.014 mₑ, and so the complexity factor is 0.7, which is that mass over the conductivity mass's harmonic mean in all three directions, both unrounded, to the power 3/2. Among the calculated states within 0.1 eV of the edge, the next band lies at least 2.54 eV higher at the same wavevector.", "By our limits, HSE06 was made self-consistent on a thinned k-mesh here. In our tests such a mesh left light masses up to 7% off where the direct gap was under 0.8 eV.", "The least direct gap is only 0.10 eV. Light masses often go nearly as that gap, and then share HSE06's error in it. Their mean at 300 K can be well above the mass at the edge itself.", "The holes' masses in HSE06 aren't settled, since a k-mesh that is fine enough for these valleys would pass the 2,500 k-points at which we stop."], "on_the_method": {"known_error": "We have no test on so narrow a gap, and in our tests on 15 crystals without moments and with gaps over 1 eV, HSE06's electron masses were typically 10% from the measured ones, while holes' are less sure."}}, "run_times": {"this_property": ["HSE06 single point (10 atoms, 48 k-points): 33 s on 32 vCPUs (Intel Xeon).", "HSE06 single point with band energies, 3 runs (10 atoms, 48 k-points, bands at 7 k-points): 42 to 75 s each on 32 vCPUs (Intel Xeon), summing to 2.8 min.", "r²SCAN single point with band energies, 2 runs (10 atoms, 3×3×3 k-mesh, bands at 81 k-points): 25 to 26 s each on 16 vCPUs (AMD EPYC).", "r²SCAN+SOC single point with band energies, 4 runs (10 atoms, 3×3×3 k-mesh): from 59 s (bands at 40 k-points) to 72 s (bands at 41 k-points) on 32 vCPUs (AMD EPYC), summing to 4.2 min.", "HSE06+SOC single point with band energies, 258 runs (10 atoms, 36 k-points): from 21 min (bands at 6 k-points) to 55 min (bands at 9 k-points) on 32 vCPUs, summing to 145 h.", "Together these used 4654 vCPU-hours."]}}